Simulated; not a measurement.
{"formula": "Mg6AgIn5", "space_group": "Cmmm", "property": "orbital make-up of the electronic states", "method": {"name": "r²SCAN, with Löwdin's projections of the states", "program": "our DFT code", "known_error": "In our tests on 61 crystals, our DFT code and VASP agreed within 0.05 eV on a centre and 1 point on a share nine times in ten, but another choice of orbitals often changes a share by 10 to 60% of itself, and typically moves a centre by 0.1 eV, or by 0.3 for an early metal's d and 0.7 for a metal's p."}, "notes": ["Our DFT code projects the states on free atoms' orbitals, made orthogonal by Löwdin's method, and our own script averages over energy, so counts and shares are approximate.", "A shell's centre is the mean energy of the middle 80% of its filled states, over all its element's atoms, and its marks are the means around their 10% and 90% points. Its count includes its share of the bonds, so a formally empty shell has one too.", "Energies are from the Fermi level, and states are counted down to −12 eV, or −17 for In 5s and In 5p. A shell may have gaps between its marks, so its centre is a mean and needn't be a level. Weight in a distant band can pull a mark far out, and the centre too.", "Densities of states are of both spins, and are converged to about 5%, except beside narrow peaks and in dips. Those at the Fermi level are averaged over about 0.1 eV, so beside a steep edge they take in its tail.", "The rest of the states lies in shells that aren't named, such as most elements' outer s, or in no orbital, as between the atoms. Most metals' empty p shells aren't projected on, so their neighbours' counts and shares take in part of that weight.", "These states are calculated without spin–orbit coupling, which would split In 5p."], "values": {"filled_shells": {"Ag 4d": {"electrons_per_atom": 9.8, "centre_eV": -5.25, "lower_mark_eV": -5.6, "upper_mark_eV": -4.5}, "In 5s": {"electrons_per_atom": 1.5, "centre_eV": -5.49, "lower_mark_eV": -8.4, "upper_mark_eV": -1.4}, "In 5p": {"electrons_per_atom": 2.9, "centre_eV": -2.96, "lower_mark_eV": -6.6, "upper_mark_eV": -0.6}}, "states_at_the_fermi_level_per_eV_per_atom": 0.36, "mean_states_per_eV_per_atom_in_ranges_from_the_fermi_level": {"−1.5 to 0 eV": 0.35, "−0.3 to 0 eV": 0.34, "0 to 0.3 eV": 0.35, "0 to 1.5 eV": 0.36}, "shares_at_the_fermi_level_percent": {"In 5p": 53, "In 5s": 12, "Ag 4d": 1, "the rest": 34}, "states_at_the_fermi_level_per_eV_per_atom_of_its_element": {"Ag 4d": 0.046, "In 5s": 0.1, "In 5p": 0.46}}, "structure": {"cell": {"a": 4.484, "b": 13.483, "c": 8.678}, "sites": [["Mg", "4k", 0, 0, 0.2416], ["Mg", "8n", 0, 0.3355, 0.2405], ["Ag", "2b", 0.5, 0, 0], ["In", "2c", 0.5, 0, 0.5], ["In", "4i", 0, 0.1607, 0], ["In", "4j", 0, 0.1677, 0.5]], "relaxed_in": "r²SCAN", "starting_structure": "a calculated one from the Alexandria database"}, "ground_state": {"method": "r²SCAN", "program": "our DFT code", "energy_above_hull_meV_per_atom": 14, "magnetic_order": "none"}, "notes_on_the_results": {"notes": ["Within 1.5 eV of the Fermi level the density of states, per eV and atom and averaged over about 0.1 eV, is highest (0.39) at −1.45 eV. Within 1.5 eV of the Fermi level it is lowest (0.32) at +0.80 eV."]}, "run_times": {"this_property": ["Our DFT code, r²SCAN single point with density of states (12 atoms, 256 k-points, 2,048-point k-mesh for the density of states): 43 s on 16 vCPUs (AMD EPYC)."]}}